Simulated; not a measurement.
{"formula": "Os", "space_group": "P6_3/mmc", "property": "the elastic constants, and the bulk, shear and Young's moduli", "method": {"name": "small strains, starting from the crystal as relaxed in PBE", "program": "our DFT code", "run_in": "PBE", "as_run": ["Our DFT code strained the relaxed crystal, in PBE."], "in_general": "The cell is strained slightly along each independent direction, its atoms are relaxed, and the elastic constants are read from the stresses, in the ground state's own method and magnetic order. The moduli are Hill's means for a dense polycrystal at 0 K. They say how a perfect crystal gives at first, and nothing of when it yields or breaks. Our DFT code, VASP or ABINIT gives the forces and stresses, and our own scripts fit the constants to them. Outside our DFT code they also relax the atoms, and they correct VASP's stress for its cutoff."}, "notes": ["Our DFT code strained the relaxed crystal, in PBE."], "structure": {"cell": {"a": 2.754, "c": 4.346}, "sites": [["Os", "2c", "1/3", "2/3", 0.25]], "relaxed_in": "PBE", "starting_structure": "a measured one from the Crystallography Open Database"}, "values": {"bulk_modulus_in_GPa": 400, "shear_modulus_in_GPa": 262, "Young's_modulus_in_GPa": 645}, "notes_on_the_results": {"notes": ["Elastic constants in GPa (atoms relaxed under strains of about 2%, x along a and y in the plane of a and b): C₁₁ = 733, C₁₂ = 222, C₁₃ = 218, C₃₃ = 823, C₄₄ = 256.", "A polycrystal, by Hill's mean: bulk modulus 400 GPa, shear modulus 262 GPa, Young's modulus 645 GPa, Poisson's ratio 0.23."]}, "run_times": {"this_calculation": ["Our DFT code, PBE relaxation in a fixed cell for the elastic constants, 2 runs (2 atoms, 17,100 k-points, 1 step): 9 to 11 s each on 4 vCPUs (Intel Xeon).", "Our DFT code, PBE relaxation in a fixed cell for the elastic constants, 2 runs (2 atoms, 17,100 k-points, 3 steps): 15 to 41 s each on 16 vCPUs.", "Together these used 16 vCPU-minutes."]}}